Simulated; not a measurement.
{"formula": "CaY2Pt", "space_group": "Cmcm", "property": "magnetic ground state among collinear orders", "method": {"name": "r²SCAN", "program": "dft", "known_error": "On metals with no moment on V to Ni or in an f shell in our tests, it told rightly whether a magnet has a net moment or is an antiferromagnet in 4 of 7, gave moments to 7 of 18 that have no magnetic order, and made weak magnets' moments several times too large. Its competing phases and elements may have used any of our builds. Put on one zero, their energies agreed within 0.13 meV per atom in nine of ten, but about one magnetic run in fifty ended in another state."}, "notes": ["The moments are spins alone, and a site's is that within a sphere whose radius is about 0.4 of its atom's shortest bond.", "The values with spin–orbit coupling rest on a further run, with no atom moved and the spins started along c. All the others leave it out."], "caution": "Some of these results are doubtful; see the notes after them.", "values": {"magnetic_order": "ferromagnetic", "kind_of_order_is_decided_in_this_method": false, "net_moment_μB_per_formula_unit": 1.11, "magnetisation_T": 0.11, "site_moments_μB": {"Ca": 0.07, "Y": 0.14, "Pt": 0.05}, "spin_polarisation_at_fermi_level_percent": -1, "with_spin_orbit": {"net_spin_moment_μB_per_formula_unit": 1.09}, "without_it_on_the_same_k_points": {"net_spin_moment_μB_per_formula_unit": 1.19}, "list_of_orders": [{"order": "parallel spins", "energy_meV_per_magnetic_atom": 0}, {"order": "no moments", "energy_meV_per_magnetic_atom": 19.0}]}, "structure": {"cell": {"a": 3.993, "b": 12.598, "c": 9.116}, "sites": [["Ca", "4c", 0, 0.0695, 0.25], ["Y", "8f", 0, 0.3535, 0.0607], ["Pt", "4c", 0, 0.7597, 0.25]], "relaxed_in": "r²SCAN", "starting_structure": "a calculated one from the Alexandria database"}, "ground_state": {"method": "r²SCAN", "program": "dft", "energy_above_hull_meV_per_atom": 87}, "notes_on_the_results": {"notes": ["A rougher run with slight opposed spins ended close enough in energy to parallel spins that those may not be the lowest, so the kind of order isn't decided.", "By their coarse meshes of k-points, the list's energies can be several meV off.", "The polarisation is averaged over about 0.1 eV, and is negative since it favours the minority spin.", "DFT often gives a metal weak moments that the real one lacks, so this one's may not be real.", "This is the lowest state found from eight collinear starts. The list's distances and energies, per Y, are from rougher runs with fewer k-points, on the structure relaxed from parallel spins. With the two compared states relaxed and with the full k-points, the best other state lies 19.1 meV per Y higher. Most of the moment lies outside the spheres of the atoms that count as magnetic, so these energies aren't couplings between those atoms' spins. One rougher run, whose opposed spins are slight within the atomic spheres, ended 5.4 meV per Y above parallel spins, and isn't counted among the other states. So parallel spins may lead by less or not at all."]}}